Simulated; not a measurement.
{"formula": "TaF5", "space_group": "Pnma", "property": "refractive index and optical absorption", "method": {"name": "r²SCAN+rVV10 by independent particles, moved to HSE06's gap, without excitons, local fields, phonons or spin–orbit coupling", "program": "dft", "known_error": "In our tests on 54 crystals with direct gaps over 1.2 eV, it missed the refractive index measured below the gap by 3% on average, while Abbe numbers were about a quarter too high, and absorption near the edge was often only half the measured."}, "notes": ["Local fields would lower the index and the absorption most for light polarised perpendicular to its chains.", "The onsets share the error of HSE06's gap. We have no test on such crystals, and in our tests on other compounds of early transition metals HSE06 was usually wider than the measured gap, mostly an edge of absorption, by 0.4 to 1.0 eV.", "Coordinates of k are in the reciprocal axes of the conventional cell.", "The remaining notes are on the crystal's structure and ground state.", "The gap of a halide in r²SCAN+rVV10 is typically 25 to 35% too narrow, by our tests."], "caution": "The crystal's structure or ground state is in some doubt; see the notes after the results.", "values": {"refractive_index_at_long_wavelengths": 1.51, "electronic_permittivity": 2.28, "refractive_index_at_589_nm": 1.52, "refractive_index_at_589_nm_by_polarisation": {"along a": 1.52, "along b": 1.52, "along c": 1.53}, "birefringence_at_long_wavelengths": 0.014, "birefringence_at_589_nm": 0.015, "abbe_number": 67, "onset_of_direct_absorption_at_1_per_μm_eV": 7.97, "onset_above_band_gap_eV": 0.04, "onset_of_direct_absorption_at_10_per_μm_eV": 8.62, "direct_absorption_at_589_nm_per_μm": 0, "efficiency_of_an_ideal_solar_cell_0.5_μm_thick_by_direct_absorption_percent": 0.0}, "structure": {"cell": {"a": 13.38, "b": 5.622, "c": 4.806}, "sites": [["Ta", "4c", 0.0943, 0.25, 0.1776], ["F", "4a", 0, 0, 0], ["F", "4c", 0.1461, 0.25, 0.8172], ["F", "4c", 0.493, 0.25, 0.0552], ["F", "8d", 0.1717, 0.0058, 0.308]], "relaxed_in": "r²SCAN+rVV10", "starting_structure": "a guess, made by putting other elements into another crystal's structure, and relaxing or resizing it with learned potentials"}, "ground_state": {"method": "r²SCAN+rVV10", "program": "dft", "energy_above_hull_meV_per_atom": 16, "magnetic_order": "none"}, "notes_on_the_results": {"notes": ["Every transition is moved up by 1.53 eV, which makes the least direct gap 7.97 eV, as in HSE06. The band gap in HSE06 is 7.93 eV, and without phonons nothing is absorbed between the two.", "The transition across r²SCAN+rVV10's least direct gap, at a point near k = (0, 0, 0.33), is weak: its Kane energy 2|p|²/m is 0.08 eV, as a mean over polarisations (0.04 along a, 0.00 along b and 0.21 along c). Several states lie at each end, and the Kane energy is summed over those at one end. The first transition at that point whose mean Kane energy is 1 eV or more lies 0.86 eV higher.", "Some polarisation reaches 1 per μm at 7.97 eV, and at 8.20 eV all of them do, a spread of 0.23 eV. By axis, it is first reached at 7.99 eV along a, 8.20 eV along b and 7.97 eV along c.", "Up to 15 eV, the mean ε₂, smoothed by 0.1 eV, has peaks of 5.0 at 9.3 eV, 0.79 at 11.2 eV and 4.3 at 13.5 eV.", "The remaining notes are on the crystal's structure and ground state.", "The crystal's relaxation began in space group P2_12_12_1 with 24 atoms in the primitive cell, and ended within 0.03 Å of the higher symmetry of space group Pnma.", "The crystal lies 16 meV per atom above another structure of this formula, a measured one (COD 1528377) in space group C2/m."]}, "run_times": {"this_property": ["HSE06 single point with band energies (24 atoms, 18 k-points, bands at 6 k-points): 28 s on 16 vCPUs (AMD EPYC).", "r²SCAN+rVV10 single point with independent-particle optics (24 atoms, 60 k-points, 30-point k-mesh for the optics, 197 bands, k·p interpolation between the k-points): 2.7 min on 4 vCPUs (AMD EPYC).", "r²SCAN+rVV10 single point with independent-particle optics (24 atoms, 60 k-points, 1 k-point for the optics, 72 empty bands): 85 s on 4 vCPUs (AMD EPYC).", "Together these used 24 vCPU-minutes."]}}